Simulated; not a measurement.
{"property": "XPS core-level shifts at a defect", "host": "Hf₀.₅Zr₀.₅O₂ in hafnia's polar orthorhombic form, with Hf and Zr in alternate (001) planes", "formula": "HfZrO4", "space_group": "Pc", "defect": "Si on a site of Hf next to a vacancy of O", "symbol": "Si_Hf–v_O(+2)", "charge": 2, "series": ["Core-level shifts of Si in Hf₀.₅Zr₀.₅O₂ in hafnia's polar orthorhombic form, with Hf and Zr in alternate (001) planes", "Core-level shifts of the host's atoms around a guest on a site of Hf next to a vacancy of O in Hf₀.₅Zr₀.₅O₂ in hafnia's polar orthorhombic form, with Hf and Zr in alternate (001) planes"], "method": "Every value is calculated by DFT, and not measured, in the plane-wave PAW program VASP 6.6.1. The cell has 144 sites, on a lattice from r²SCAN in our DFT code, with one mean-value k-point, a cutoff of 410 eV and the PAW files Hf_sv_GW, O, Si_GW and Zr_sv. The start is the lowest state of this charge in an earlier search of many sites, shapes and spins, in r²SCAN and HSE06. Its relaxation is in the meta-GGA r²SCAN, as a closed shell. That state's bonds, charges and core levels are used to choose at most three atoms, within 5.5 Å of the defect. On that structure, r²SCAN, the screened hybrid HSE06 and the GGA PBEsol give each one's binding energy as the difference of two total energies (ΔSCF), without and with a whole core hole. Its electron leaves the cell, the valence electrons relax, and the atoms and the other core electrons are held. The hole has no spin, and there is no spin–orbit coupling. Such an energy holds a constant of the PAW file, so only its shift is given, from a reference in the same supercell. Our own code aligns each cell with the perfect one by its far atoms' core levels, and takes out the potential of a charged defect's images, as Kumagai and Oba's point charges (Phys. Rev. B 89, 195205) in the crystal's calculated static permittivity. Bader charges are from critic2, with the smooth valence density summed in the whole density's basins, so they can differ from all-electron ones. The warm-ups start from neutral atoms' density, which in a charged cell draws a harmless warning from VASP's mixer (BRMIX).", "definitions": "A positive shift is to a higher binding energy. It's that between two peaks of one sample, with one Fermi level, in the limit of few defects. A defect that moves the Fermi level also moves all the peaks together, which isn't counted. A charged defect's own potential is counted, with no screening by free carriers or by a nearby defect of the other sign. The initial-state part is from the Kohn–Sham core level in the ground state, and the screening part is the rest, which is negative where the electrons screen the hole better than at the reference. The final state is the one that an SCF with a closed shell reached, and there are no satellites, widths or intensities. Few atoms lie beside a dilute defect, so a shift doesn't show that its peak could be seen. A small v is a vacancy.", "lab_check": "This method missed its lab check, whose mark was a mean miss of 25%. On 36 shifts of a host's atom with one or two known bonds changed, r²SCAN's mean miss was 0.63 eV, or 56% of the measured shifts' mean size (59% in HSE06 and 52% in PBEsol). Of the 34 that were measured at 0.3 eV or more, it gave 33 the right sign and 1 almost no shift, but it gave the smaller shift of Si–H in silicon the wrong sign. All are lines of O, C, Si, Ge or As, so no metal's line was checked, and none was measured at a lone defect in a bulk crystal. They are of the same bond at a surface, at an interface or in a film, where its strain, screening and charge differ. Our shift was too large in 13 of the 14 where our defect was charged (mostly O–H), and too small in 15 of the 22 where it was neutral. On 6 shifts between two forms of a guest, mostly in heavily doped or implanted samples, r²SCAN's mean miss was 2.55 eV (89%), with every sign right. Most of that miss is from two shifts in SiO₂ between forms of opposite charge, which it made about 2.5 times too large.", "known_error": "In our tests in r²SCAN, a cell about twice as large moved 35 shifts at 16 charged defects by a mean 0.02 eV (1.5% of their mean size) and at most 0.08, and 12 shifts at 6 neutral ones by a mean 0.04 eV (6%) and at most 0.15, at a deep defect in silicon. A cutoff of 600 eV with harder PAW files for the light elements moved 20 shifts by a mean 0.01 eV (0.7%). Like atoms' core levels in the perfect cells differ by up to 0.04 eV, and mostly by under 0.01, so a shift of under 0.1 eV means little. Searching 61 defects again, with three times the random moves, found a lower state at 7 of their 183 stable charges (4%).", "notes": ["In our tests on a few gas molecules, the frozen core of this PAW file for Si made Si 2p shifts about 10% larger than all-electron ΔSCF's in PySCF with bonds to F or Cl, and about 20% with bonds to O.", "In our tests on a few gas molecules, this PAW file for Hf, with its frozen core, made Hf 4f shifts from the HfO₂ molecule's line about 0.3 eV (19%) larger than all-electron ΔSCF's in PySCF."], "lines": [{"line": "Si 2p", "atom": "Si1", "which": "the defect's own Si", "neighbours_in_r²SCAN": "4 O at 1.66 to 1.70 Å", "Bader_charge_in_r²SCAN_e": 3.17, "against": "the line of Si_Hf(0) in the same crystal", "shift_eV": {"r²SCAN": -0.02, "HSE06": -0.04, "PBEsol": -0.01}, "agreement_between_methods": "The three methods agree that it's within 0.1 eV of zero. They span 0.03 eV.", "parts_in_r²SCAN_eV": {"initial_state": 0.04, "screening": -0.06}, "alignment_and_images_included_in_r²SCAN_eV": 0.23, "reference_sites_in_r²SCAN": [{"neighbours": "4 O at 1.62 to 1.71 Å and 1 Zr at 2.93 Å", "Bader_charge_e": 3.17}]}, {"line": "O 1s", "atom": "O3", "which": "the O whose bonds the defect changes most, or one of several such, which is on or near a site of its own, 1.7 Å from the nearest part of the defect", "neighbours_in_r²SCAN": "1 Si at 1.68 Å, 2 Zr at 2.24 to 2.74 Å and 1 Hf at 2.77 Å", "Bader_charge_in_r²SCAN_e": -1.53, "against": "the line of O on the same kind of site in the perfect crystal", "shift_eV": {"r²SCAN": 0.64, "HSE06": 0.61, "PBEsol": 0.54}, "shift_from_the_mean_line_of_all_its_sites_eV": {"r²SCAN": 0.87, "HSE06": 0.85, "PBEsol": 0.77}, "agreement_between_methods": "The three methods agree on the sign. They span 0.10 eV, or 17% of their mean size.", "parts_in_r²SCAN_eV": {"initial_state": 0.47, "screening": 0.17}, "alignment_and_images_included_in_r²SCAN_eV": 0.17, "reference_sites_in_r²SCAN": [{"share": 0.25, "neighbours": "2 Hf at 2.12 to 2.24 Å and 2 Zr at 2.15 to 2.26 Å", "Bader_charge_e": -1.34, "shift_from_the_mean_eV": 0.21}, {"is_this_atom's": true, "share": 0.25, "neighbours": "2 Hf at 2.13 to 2.25 Å and 2 Zr at 2.13 to 2.26 Å", "Bader_charge_e": -1.34, "shift_from_the_mean_eV": 0.23}, {"share": 0.25, "neighbours": "2 Hf at 2.04 to 2.13 Å and 1 Zr at 2.17 Å", "Bader_charge_e": -1.32, "shift_from_the_mean_eV": -0.22}, {"share": 0.25, "neighbours": "2 Zr at 2.04 to 2.16 Å and 1 Hf at 2.13 Å", "Bader_charge_e": -1.32, "shift_from_the_mean_eV": -0.22}]}, {"line": "Hf 4f", "atom": "Hf7", "which": "the Hf whose bonds the defect changes most, or one of several such, which is on or near a site of its own, 2.3 Å from the nearest part of the defect", "neighbours_in_r²SCAN": "6 O at 2.05 to 2.17 Å", "Bader_charge_in_r²SCAN_e": 2.61, "against": "the line of Hf in the perfect crystal", "shift_eV": {"r²SCAN": 0.47, "HSE06": 0.51, "PBEsol": 0.45}, "agreement_between_methods": "The three methods agree on the sign. They span 0.06 eV, or 13% of their mean size.", "parts_in_r²SCAN_eV": {"initial_state": 0.47, "screening": 0.0}, "alignment_and_images_included_in_r²SCAN_eV": 0.16, "reference_sites_in_r²SCAN": [{"neighbours": "7 O at 2.04 to 2.25 Å", "Bader_charge_e": 2.66}]}], "structure_in_r²SCAN": {"shape": "One Si lies on a 7-fold site of Hf, with 4 O at 1.66 to 1.70 Å. A 3-fold site of O is empty, 2.24 Å from the Si. The empty site of O is of kind 3 of 4, which has 2 Hf at 2.04 to 2.14 Å and 1 Zr at 2.17 Å in the perfect crystal.", "largest_force_eV_per_Å": 0.04, "triplet_above_the_closed_shell_at_this_structure_and_k_point_eV": 4.38, "nearest_and_most_shifted_atoms": {"columns": "atom, x, y and z (Å from the defect's middle), Bader charge (e), and initial-state shift (eV; Hf 4f, O 1s, Si 2p and Zr 3d) from its own site in the perfect crystal, or for one of the defect's own atoms from its reference", "rows": ["Si1 -0.949 -0.410 0.427 +3.17 +0.04", "O2 -1.659 0.851 -0.395 -1.51 +0.61", "O3 0.115 -1.128 -0.659 -1.53 +0.47", "O4 -0.164 0.415 1.670 -1.52 +0.83", "O5 -1.970 -1.451 1.305 -1.50 +0.60", "Zr6 1.555 -0.602 -2.295 +2.65 +0.50", "Hf7 1.924 2.266 0.394 +2.61 +0.47", "O8 3.243 0.920 -0.538 -1.36 +0.73", "O9 -2.556 -1.766 -1.125 -1.28 -0.25", "O10 0.581 -2.114 1.701 -1.29 -0.16", "O11 0.322 2.919 -0.908 -1.36 +0.48", "O12 -0.200 0.426 -3.005 -1.31 +0.30", "O13 2.781 -1.676 -0.974 -1.34 +0.33", "O14 2.387 1.083 2.046 -1.32 +0.26", "O15 -2.850 1.088 2.103 -1.31 +0.32", "O16 2.355 1.092 -3.031 -1.30 +0.32", "Zr17 -1.084 2.075 2.840 +2.69 +0.66", "O18 0.483 -2.007 -3.385 -1.34 +0.49", "O19 3.116 3.474 1.542 -1.31 +0.60"]}, "references": {"Si_Hf(0)": "One Si lies between the sites, with 4 O at 1.62 to 1.71 Å and 1 Zr at 2.93 Å. A 7-fold site of Hf is empty, 1.30 Å from the Si."}, "primitive_cell_Å": ["0.0000 5.0511 0.0000", "-0.0077 0.0000 5.0781", "5.2654 0.0000 -0.0080"], "supercell_matrix": [[-2, 1, -1], [1, -2, -1], [-1, -2, 1]], "nearest_image_Å": 12.5}, "run_times": ["r²SCAN relaxation in VASP, with core levels and a triplet's single point, 2 runs (143 to 144 atoms): 950 to 2,075 s each on 16 vCPUs (AMD EPYC).", "r²SCAN relaxation of the perfect cell in VASP, with core levels (144 atoms): 748 s on 16 vCPUs (AMD EPYC).", "r²SCAN single point in VASP, and its Bader charges in critic2, 3 runs (143 to 144 atoms): 155 to 243 s each on 16 vCPUs (AMD EPYC, Intel Xeon).", "r²SCAN single points without a core hole and with each, in VASP, from a semilocal warm-up, 4 runs (143 to 144 atoms): 381 to 1,071 s each on 16 vCPUs (AMD EPYC).", "HSE06 single point without a core hole, in VASP, from a semilocal warm-up, 3 runs (143 to 144 atoms): 1,209 to 1,371 s each on 16 vCPUs (AMD EPYC, Intel Xeon).", "HSE06 single point with a core hole, in VASP, from a semilocal warm-up, 9 runs (143 to 144 atoms): 953 to 1,686 s each on 16 vCPUs (AMD EPYC, Intel Xeon).", "PBEsol single points without a core hole and with each, in VASP, from a semilocal warm-up, 4 runs (143 to 144 atoms): 208 to 542 s each on 16 vCPUs (AMD EPYC, Intel Xeon).", "PBEsol single point without a core hole, in VASP, from a semilocal warm-up (144 atoms): 122 s on 16 vCPUs (AMD EPYC)."]}